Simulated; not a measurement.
{"material": "amorphous SiO₂/largely crystalline HfO₂ with an oxide layer of 75% Sn and 25% Lu", "family": "dipole layers between amorphous silica and largely crystalline hafnia", "design": {"dopant": "Lu", "codopant": "Sn", "share": 75}, "added_cations_1e14_per_cm2": {"Lu": 1.81, "Sn": 5.44}, "method": "Learned potentials made this structure. NEP89 quenched the two films, and PET-MAD relaxed them, and then, with every mass set to 25 u, melted the middle of the stack at 5000 K, held it at 3200 K for 4.5 ps, cooled it to 1400 K in 9 ps and then to 100 K, and relaxed it. r²SCAN at 500 eV (PAW, Γ point, dipole correction) then relaxed it for up to 12 steps, towards 0.12 eV/Å. Atoms tagged 0 stayed where the potentials put them, and those tagged 2 moved as one body. The undoped stacks' and crystalline oxides' values were calculated beforehand in the DFT code, with the same PAW files. A threshold shift is the vacuum step of a blank, which is the same stack with a layer of HfO₂, less this stack's.", "check_against_measurements": "This method missed its check: for six elements, differences between mean shifts were 0.32 V off, where 0.25 was allowed and predicting no change gives 0.44. That supports a large change's direction, and not its size. The other quantities are unchecked. No measured shift was compared for Lu. No measured shift was compared for Sn.", "limits": "There is no silicon channel, gate metal or fixed charge, and the layer was put at the interface by hand. The potentials have no explicit long-range electrostatics. PET-MAD's energies favour large dipoles more than r²SCAN's do, so it probably exaggerates differences between layers. The slab's free faces can set its gap. The melt's height is fixed by an assumed volume for each oxide, which the added thickness mostly repeats.", "note": "This is one small glass. Its step scatters from glass to glass by 0.6 to 1.2 V, depending on the layer, so only the mean of many is a prediction. A state's shares are as the DFT code divides it among the atoms, and another division would give other shares.", "zero_of_the_shifts": "The blank only adds HfO₂ to HfO₂, which should shift nothing, yet its vacuum step lies 0.26 ± 0.05 V from that of the stack with no layer, for an unknown cause. So the zero of these shifts is unsure by about that much, and those from the blank were mostly more negative than the measured ones. This layer's mean shift is negative from the blank and positive from the stack with no layer, so the calculation doesn't show which way it moves a threshold.", "threshold_shift_of_all_cells_V": {"mean": -0.09, "standard_error": 0.071, "cells": 122, "mean_from_the_stack_with_no_layer": 0.162}, "r2SCAN": {"vacuum_step_hafnia_less_silica_eV": -0.952, "slab_gap_eV": 2.906, "highest_filled_state_shares": {"O": 0.92, "Si": 0.01, "Hf": 0.02, "Lu": 0.03, "Sn": 0.0}, "lowest_empty_state_shares": {"O": 0.57, "Si": 0.01, "Hf": 0.07, "Lu": 0.01, "Sn": 0.34}, "threshold_shift_V": -0.902, "largest_force_left_eV_per_angstrom": 0.098, "dopants": {"Lu": {"effective_coordination_number": 4.42, "oxygen_bond_angstrom": 2.159, "share_of_its_oxygens_on_Si": 0.64, "share_of_its_oxygens_on_Hf": 0.55}, "Sn": {"effective_coordination_number": 4.89, "oxygen_bond_angstrom": 2.027, "share_of_its_oxygens_on_Si": 0.33, "share_of_its_oxygens_on_Hf": 0.63}}, "Si_O_Si_bridges": 40, "oxygens_on_one_Si": 16, "O_O_bonds": 0}, "structure_from_the_learned_potentials": {"cell_angstrom": [10.5, 10.5, 29.0], "elements": "O O O O O O O O O O Si O O Si O Si O Si Si Si O O Si O Si Si O O O O O O O O O Si Si Si Si O O O O Si Si Si Si O O O O O O Si O Si Si Si O Si Si O O O Si O O O O O O O Hf O O Hf O O O Hf Hf O Hf O Hf Hf Hf Hf O Hf O O Hf O O O Hf Hf Hf O O O O O O O O O O O O Hf Hf O Hf Hf O O O Hf O O Hf O O O O O Hf O O O O O O Hf O O Hf O O O O Hf Lu O Sn O Sn O O Sn O O O O O O Sn O Sn Lu O O O Sn O", "tags": "00000010100110011001011100111000000101111111001101010010101110101011111111121122221111221121212211222221111222121122121111112121212212212211222211111111111111111111111", "positions_angstrom": [[5.554, 1.892, 6.063], [6.562, 4.452, 5.554], [10.26, 9.547, 7.5], [0.335, 1.472, 8.619], [4.855, 10.169, 7.427], [3.696, 0.195, 5.086], [9.5, 3.285, 11.734], [0.95, 10.071, 5.173], [8.546, 8.538, 13.498], [6.982, 8.707, 7.528], [5.445, 3.518, 6.357], [5.325, 7.451, 16.39], [3.818, 2.712, 11.843], [2.313, 3.588, 5.99], [0.058, 5.784, 7.766], [4.268, 6.424, 9.393], [0.681, 7.157, 9.919], [0.138, 5.9, 6.151], [1.889, 1.726, 8.222], [6.667, 6.522, 16.562], [4.656, 7.613, 8.332], [2.735, 5.803, 8.959], [1.088, 3.925, 15.377], [8.077, 4.066, 9.652], [2.177, 0.62, 5.546], [10.296, 10.442, 8.828], [4.686, 3.917, 14.498], [4.162, 0.293, 11.32], [9.338, 0.503, 12.136], [8.821, 9.131, 5.469], [3.919, 3.954, 5.899], [5.776, 3.847, 7.947], [0.394, 7.495, 5.801], [2.238, 0.575, 7.155], [6.264, 9.827, 5.287], [5.492, 9.908, 11.276], [7.304, 8.705, 5.914], [3.042, 1.49, 11.096], [1.058, 5.804, 9.105], [10.146, 4.716, 15.624], [8.78, 0.226, 9.449], [5.698, 5.589, 9.55], [4.002, 7.052, 10.862], [10.212, 8.51, 13.826], [7.601, 5.665, 5.997], [6.919, 4.729, 8.751], [8.492, 10.276, 10.978], [5.32, 8.774, 12.391], [7.612, 5.646, 7.619], [6.204, 5.2, 15.81], [9.173, 5.46, 5.55], [8.881, 8.624, 10.886], [2.057, 3.175, 7.538], [10.387, 9.056, 5.957], [0.586, 9.666, 10.018], [5.102, 0.3, 5.943], [4.764, 7.219, 12.292], [5.566, 8.991, 8.293], [9.591, 1.706, 14.461], [0.068, 8.33, 10.812], [9.393, 4.43, 10.629], [7.103, 7.134, 5.46], [3.827, 6.86, 13.501], [1.957, 2.213, 5.124], [9.357, 6.039, 15.174], [1.336, 4.87, 5.64], [5.823, 9.396, 9.802], [9.055, 5.939, 11.132], [1.627, 1.224, 11.802], [0.385, 4.553, 9.919], [2.869, 1.67, 9.5], [6.977, 0.07, 11.629], [6.612, 0.168, 19.816], [10.002, 1.543, 18.14], [8.343, 6.94, 20.225], [1.298, 7.209, 22.381], [4.823, 9.547, 20.079], [10.029, 4.092, 18.327], [8.297, 5.843, 23.857], [10.048, 4.544, 23.486], [4.8, 1.96, 22.384], [4.8, 5.84, 23.853], [10.085, 5.56, 19.777], [8.414, 1.646, 20.238], [1.238, 3.019, 18.584], [6.267, 3.157, 15.851], [6.546, 9.792, 23.483], [6.55, 4.547, 23.484], [8.248, 6.81, 16.217], [4.876, 8.219, 18.387], [6.546, 8.32, 22.091], [1.301, 4.444, 20.072], [1.297, 1.958, 22.385], [2.914, 7.243, 18.179], [1.296, 8.649, 23.906], [8.295, 0.591, 23.861], [8.412, 8.183, 18.625], [10.071, 0.325, 19.774], [10.045, 9.794, 23.484], [3.048, 3.07, 22.1], [10.048, 3.07, 22.098], [8.294, 8.65, 23.903], [4.801, 3.4, 23.91], [6.202, 1.753, 14.249], [1.424, 9.66, 19.722], [3.036, 4.157, 18.306], [3.85, 9.854, 17.823], [4.794, 0.591, 23.856], [10.048, 8.32, 22.094], [3.047, 8.321, 22.094], [4.812, 6.915, 20.051], [8.297, 7.208, 22.379], [2.967, 5.665, 19.759], [1.288, 3.345, 13.857], [4.796, 7.208, 22.379], [3.049, 4.544, 23.486], [1.176, 1.71, 20.243], [1.298, 5.839, 23.854], [1.463, 10.044, 16.779], [6.48, 5.392, 19.83], [6.777, 6.651, 18.205], [4.712, 1.626, 20.258], [10.119, 0.555, 16.159], [1.211, 2.59, 16.406], [8.298, 3.401, 23.911], [8.401, 9.602, 20.084], [10.045, 5.791, 21.898], [4.748, 4.393, 20.148], [8.298, 1.957, 22.386], [3.238, 0.819, 14.578], [1.297, 3.398, 23.914], [3.04, 0.542, 21.9], [10.428, 7.216, 14.798], [3.048, 5.793, 21.9], [10.043, 0.542, 21.901], [3.175, 0.192, 19.842], [4.797, 8.648, 23.907], [6.545, 0.542, 21.9], [8.254, 2.889, 18.483], [6.342, 4.02, 18.14], [1.294, 0.59, 23.858], [6.549, 5.792, 21.896], [6.55, 3.071, 22.097], [3.046, 9.795, 23.484], [4.011, 5.794, 15.212], [1.307, 6.926, 20.262], [7.999, 6.869, 12.468], [0.448, 8.212, 12.377], [4.69, 2.911, 18.675], [6.67, 9.197, 18.299], [8.448, 5.63, 13.914], [1.205, 8.362, 18.186], [4.668, 2.215, 16.705], [8.214, 4.402, 19.948], [2.85, 1.597, 18.378], [10.19, 6.968, 18.25], [8.056, 2.806, 16.475], [2.204, 5.018, 15.702], [0.14, 2.077, 12.805], [6.573, 1.564, 18.478], [3.105, 0.747, 16.54], [7.934, 0.415, 13.99], [9.909, 9.466, 18.059], [0.138, 9.861, 14.502], [8.351, 10.369, 15.933], [4.265, 2.233, 13.688], [6.156, 6.371, 12.281]]}, "structure_after_r2SCAN": {"cell_angstrom": [10.5, 10.5, 29.0], "elements": "O O O O O O O O O O Si O O Si O Si O Si Si Si O O Si O Si Si O O O O O O O O O Si Si Si Si O O O O Si Si Si Si O O O O O O Si O Si Si Si O Si Si O O O Si O O O O O O O Hf O O Hf O O O Hf Hf O Hf O Hf Hf Hf Hf O Hf O O Hf O O O Hf Hf Hf O O O O O O O O O O O O Hf Hf O Hf Hf O O O Hf O O Hf O O O O O Hf O O O O O O Hf O O Hf O O O O Hf Lu O Sn O Sn O O Sn O O O O O O Sn O Sn Lu O O O Sn O", "tags": "00000010100110011001011100111000000101111111001101010010101110101011111111121122221111221121212211222221111222121122121111112121212212212211222211111111111111111111111", "positions_angstrom": [[5.554, 1.892, 6.063], [6.562, 4.452, 5.554], [10.26, 9.547, 7.5], [0.335, 1.472, 8.619], [4.855, 10.169, 7.427], [3.696, 0.195, 5.086], [9.534, 3.239, 11.694], [0.95, 10.071, 5.173], [8.684, 8.505, 13.524], [6.982, 8.707, 7.528], [5.445, 3.518, 6.357], [5.533, 7.446, 16.377], [3.864, 2.739, 11.847], [2.313, 3.588, 5.99], [0.058, 5.784, 7.766], [4.282, 6.417, 9.395], [0.719, 7.146, 9.902], [0.138, 5.9, 6.151], [1.889, 1.726, 8.222], [6.863, 6.502, 16.548], [4.656, 7.613, 8.332], [2.756, 5.792, 8.954], [1.218, 3.877, 15.35], [8.09, 4.053, 9.632], [2.177, 0.62, 5.546], [10.296, 10.442, 8.828], [4.856, 3.901, 14.472], [4.236, 0.342, 11.315], [9.403, 0.465, 12.143], [8.821, 9.131, 5.469], [3.919, 3.954, 5.899], [5.776, 3.847, 7.947], [0.394, 7.495, 5.801], [2.238, 0.575, 7.155], [6.264, 9.827, 5.287], [5.526, 9.901, 11.281], [7.304, 8.705, 5.914], [3.09, 1.513, 11.094], [1.078, 5.787, 9.094], [10.292, 4.683, 15.626], [8.791, 0.201, 9.467], [5.714, 5.59, 9.549], [4.04, 7.02, 10.878], [10.36, 8.471, 13.812], [7.601, 5.665, 5.997], [6.919, 4.729, 8.751], [8.537, 10.242, 10.998], [5.289, 8.78, 12.392], [7.612, 5.646, 7.619], [6.378, 5.169, 15.829], [9.173, 5.46, 5.55], [8.942, 8.594, 10.9], [2.057, 3.175, 7.538], [10.387, 9.056, 5.957], [0.62, 9.666, 9.996], [5.102, 0.3, 5.943], [4.819, 7.206, 12.296], [5.566, 8.991, 8.293], [9.715, 1.636, 14.461], [0.128, 8.326, 10.791], [9.418, 4.398, 10.601], [7.103, 7.134, 5.46], [3.917, 6.811, 13.523], [1.957, 2.213, 5.124], [9.519, 5.998, 15.138], [1.336, 4.87, 5.64], [5.831, 9.396, 9.8], [9.09, 5.904, 11.11], [1.683, 1.216, 11.799], [0.411, 4.529, 9.897], [2.882, 1.676, 9.496], [7.029, -0.002, 11.653], [6.799, 0.128, 19.815], [10.182, 1.497, 18.134], [8.529, 6.898, 20.224], [1.494, 7.171, 22.375], [4.996, 9.508, 20.075], [10.212, 4.048, 18.331], [8.494, 5.806, 23.851], [10.244, 4.506, 23.48], [4.997, 1.922, 22.378], [4.997, 5.803, 23.847], [10.257, 5.509, 19.769], [8.607, 1.61, 20.227], [1.424, 2.986, 18.57], [6.442, 3.13, 15.839], [6.742, 9.755, 23.477], [6.747, 4.51, 23.478], [8.433, 6.783, 16.177], [5.065, 8.201, 18.375], [6.743, 8.282, 22.085], [1.503, 4.424, 20.042], [1.493, 1.92, 22.379], [3.119, 7.21, 18.161], [1.493, 8.611, 23.9], [8.492, 0.553, 23.854], [8.597, 8.155, 18.638], [10.264, 0.293, 19.775], [10.242, 9.757, 23.478], [3.245, 3.032, 22.094], [10.244, 3.032, 22.092], [8.491, 8.612, 23.897], [4.998, 3.362, 23.904], [6.353, 1.723, 14.238], [1.628, 9.633, 19.736], [3.248, 4.133, 18.292], [4.077, 9.853, 17.805], [4.991, 0.553, 23.85], [10.244, 8.282, 22.088], [3.244, 8.284, 22.088], [5.019, 6.877, 20.031], [8.494, 7.17, 22.373], [3.176, 5.625, 19.751], [1.353, 3.32, 13.822], [4.993, 7.171, 22.373], [3.245, 4.506, 23.48], [1.362, 1.686, 20.232], [1.495, 5.802, 23.848], [1.655, 10.015, 16.799], [6.668, 5.362, 19.824], [6.989, 6.611, 18.187], [4.895, 1.598, 20.247], [10.313, 0.511, 16.158], [1.358, 2.547, 16.381], [8.495, 3.363, 23.904], [8.594, 9.571, 20.087], [10.242, 5.754, 21.892], [4.936, 4.353, 20.154], [8.494, 1.92, 22.38], [3.428, 0.817, 14.574], [1.494, 3.36, 23.908], [3.237, 0.504, 21.893], [10.597, 7.155, 14.74], [3.244, 5.755, 21.894], [10.24, 0.504, 21.895], [3.368, 0.168, 19.833], [4.994, 8.611, 23.901], [6.741, 0.505, 21.894], [8.439, 2.849, 18.481], [6.522, 3.989, 18.149], [1.491, 0.552, 23.852], [6.746, 5.755, 21.89], [6.747, 3.033, 22.091], [3.243, 9.758, 23.478], [4.173, 5.766, 15.243], [1.504, 6.916, 20.226], [8.105, 6.849, 12.478], [0.551, 8.201, 12.342], [4.882, 2.881, 18.668], [6.86, 9.164, 18.313], [8.592, 5.586, 13.887], [1.388, 8.285, 18.25], [4.852, 2.187, 16.705], [8.396, 4.363, 19.943], [3.026, 1.572, 18.362], [10.355, 6.905, 18.244], [8.217, 2.765, 16.472], [2.364, 4.938, 15.669], [0.194, 2.067, 12.782], [6.748, 1.532, 18.489], [3.283, 0.72, 16.529], [8.059, 0.328, 14.037], [10.125, 9.41, 18.091], [0.314, 9.799, 14.513], [8.542, 10.31, 15.975], [4.428, 2.225, 13.654], [6.247, 6.414, 12.286]]}, "run_times": ["melt and quench of 2 cells with the learned potential PET-MAD, 64 runs (167 atoms): 2,305 to 6,877 s each on 4 vCPUs (AMD EPYC, Intel Xeon).", "r²SCAN relaxation, 128 runs (167 atoms): 154 to 1,148 s each on 16 vCPUs (AMD EPYC, Intel Xeon).", "HSE06 single point, 4 runs (167 atoms): 559 to 958 s each on 16 vCPUs (AMD EPYC, Intel Xeon)."]}